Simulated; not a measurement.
{"material": "amorphous Hf₂Nd₂O₇ on 4H-SiC", "family": "amorphous insulators on GaN and silicon carbide", "design": {"channel": "4H-SiC", "host": "Nd", "guest": "Hf", "share": 0.5, "nitrogen": 0}, "what": "one cell of amorphous Hf₂Nd₂O₇", "formula": "Hf18Nd18O63", "method": "Quenched from the melt with the learned potential PET-MAD, which also gave the vibrations, and relaxed with its cell in r²SCAN (our DFT code). The gap with vibrations is from one snapshot, so its difference from the gap at rest is noisy. A gap is at Γ. It passes over one filled level for every 20 anions, and up to as many empty ones that are spread over fewer than ten atoms. The optical permittivity is from r²SCAN in VASP.", "check_against_measurements": {"summary": "Barriers for holes were compared with 18 photoemission values from three groups, mostly of simple oxides on GaN. A change of insulator within one group's values was 0.63 eV off, against 1.03 eV for predicting no change, but among the metal oxides alone it was hardly better than predicting no change. Barriers for electrons failed the same check (1.6 eV off, no better than no change), and oxynitrides, the interface's own dipole and the other properties are unchecked.", "properties": {"barrier for holes": {"bar": "missed, with an error in a change of 0.63 eV, where 0.5 was allowed and predicting no change gives 1.03", "least_change_taken_as_resolved": "0.65 eV"}}, "failed": {"barrier for electrons": "an error in a change of 1.63 eV, against a bar of 0.50 and 1.60 for predicting no change"}}, "known_limit": "Against 12 measured cases on GaN and SiC, ten of this method's conduction edges were within about 0.8 eV, as often high as low. MgO's was about 3 eV too low, and that of an oxide of Al and Ti 1.5 eV too high. So a change in the barrier for electrons between insulators was no better than predicting none. Where our DFT code holds a lanthanide's 4f shell in the core, it uses pslibrary's PAW files with an added f projector. That projector was set by agreement with VASP, so a repeat in VASP isn't wholly independent.", "caveats": ["The learned potential treated Nd as La. DFT has Nd with its 4f shell in the core, so the edges leave out any 4f levels.", "By our own rule, a cell is partly crystallised if its cations' strongest Bragg peak is over half a perfect crystal's. Glassy ones have 0.15 to 0.4 of it, and some lie between.", "The hybrid's gaps of these glasses can miss those of real films by about 2 eV either way. Silica's is 9.9 eV against a measured 8.9 (Afanas'ev and Stesmans, 2000), and MgO's barriers on GaN are 2.3 eV for holes and 0.1 for electrons, against a measured 1.2 and 2.8 (Supardan and colleagues, 2019)."], "quench_ps": 13.8, "partly_crystallised": false, "density_g_cm3": 7.812, "optical_permittivity_zz": 4.075, "gap_ev": {"r2scan": 4.112, "hse06": 5.118, "dielectric_dependent_pbe0": 5.819, "dielectric_dependent_pbe0_with_vibrations": 5.332}, "cations": {"Hf": {"anions_around": 6.056, "median_bond_angstrom": 2.089}, "Nd": {"anions_around": 7.0, "median_bond_angstrom": 2.434}}, "largest_force_left_ev_angstrom": 0.048, "structure_from_learned_potential": {"lattice_angstrom": [[11.446, 0.0, 0.0], [0.0, 11.446, 0.0], [0.0, 0.0, 11.446]], "sites_fractional": [["O", 0.4502, 0.1301, 0.1693], ["Hf", 0.1789, 0.4374, 0.4029], ["Hf", 0.8809, 0.944, 0.3495], ["Hf", 0.9235, 0.696, 0.0144], ["O", 0.7102, 0.3667, 0.208], ["O", 0.2478, 0.5129, 0.5406], ["O", 0.3964, 0.9139, 0.836], ["Hf", 0.7369, 0.122, 0.5736], ["Hf", 0.0991, 0.6426, 0.7979], ["Nd", 0.4592, 0.0411, 0.9913], ["O", 0.5272, 0.7864, 0.5364], ["O", 0.1949, 0.1794, 0.1725], ["Hf", 0.71, 0.5113, 0.1079], ["Nd", 0.3537, 0.676, 0.4733], ["O", 0.7589, 0.6785, 0.6367], ["O", 0.0477, 0.9842, 0.281], ["O", 0.5927, 0.4711, 0.9904], ["O", 0.4562, 0.8385, 0.066], ["Nd", 0.4583, 0.4756, 0.2225], ["O", 0.9154, 0.6796, 0.8353], ["Nd", 0.4015, 0.4457, 0.8799], ["Hf", 0.9385, 0.4181, 0.9192], ["O", 0.632, 0.606, 0.23], ["O", 0.2309, 0.3225, 0.8427], ["O", 0.7909, 0.4595, 0.8142], ["Nd", 0.9897, 0.1623, 0.767], ["O", 0.8696, 0.5872, 0.4159], ["Nd", 0.3393, 0.1628, 0.7342], ["O", 0.1926, 0.7561, 0.3203], ["Hf", 0.3375, 0.1642, 0.2974], ["O", 0.8697, 0.2575, 0.9074], ["O", 0.4476, 0.7932, 0.3071], ["Nd", 0.6696, 0.6491, 0.448], ["O", 0.3124, 0.3874, 0.0623], ["O", 0.8046, 0.0904, 0.7378], ["O", 0.7416, 0.8454, 0.8153], ["O", 0.053, 0.5134, 0.311], ["Hf", 0.0655, 0.2085, 0.4914], ["O", 0.6071, 0.0543, 0.8567], ["O", 0.058, 0.5762, 0.9586], ["O", 0.0569, 0.3951, 0.5306], ["O", 0.0043, 0.8287, 0.4404], ["Nd", 0.9049, 0.8356, 0.6614], ["O", 0.7132, 0.4507, 0.5125], ["O", 0.2467, 0.5504, 0.7776], ["O", 0.7001, 0.2161, 0.4237], ["Hf", 0.1697, 0.9175, 0.4128], ["O", 0.419, 0.1057, 0.4405], ["O", 0.6559, 0.9995, 0.0828], ["Hf", 0.4838, 0.9398, 0.4415], ["O", 0.0338, 0.6716, 0.6392], ["O", 0.4527, 0.3061, 0.3166], ["Nd", 0.667, 0.2574, 0.8417], ["O", 0.0215, 0.0889, 0.0177], ["O", 0.7466, 0.6899, 0.033], ["O", 0.8765, 0.5034, 0.061], ["O", 0.8308, 0.791, 0.2906], ["O", 0.3711, 0.3507, 0.667], ["O", 0.4569, 0.2437, 0.8837], ["Hf", 0.2081, 0.2525, 0.0052], ["O", 0.6223, 0.9598, 0.3314], ["O", 0.5867, 0.0145, 0.5744], ["O", 0.0183, 0.9666, 0.7902], ["O", 0.2248, 0.0979, 0.9044], ["O", 0.3048, 0.6688, 0.0811], ["Nd", 0.6916, 0.6408, 0.8328], ["Nd", 0.6435, 0.1478, 0.2377], ["Nd", 0.5296, 0.3455, 0.5085], ["Nd", 0.8379, 0.3714, 0.3697], ["O", 0.2888, 0.9773, 0.2907], ["Hf", 0.3106, 0.8178, 0.1941], ["Nd", 0.7968, 0.9938, 0.9372], ["O", 0.0149, 0.6876, 0.1637], ["Hf", 0.1935, 0.4059, 0.6776], ["O", 0.1002, 0.0423, 0.5124], ["Hf", 0.3536, 0.7704, 0.9302], ["O", 0.9604, 0.8644, 0.0017], ["Hf", 0.1115, 0.9487, 0.9432], ["O", 0.9045, 0.2152, 0.5649], ["O", 0.0328, 0.4432, 0.7665], ["Hf", 0.0203, 0.1264, 0.1901], ["O", 0.4986, 0.5383, 0.4287], ["O", 0.2206, 0.2676, 0.4029], ["O", 0.8228, 0.9733, 0.509], ["O", 0.4752, 0.6736, 0.8502], ["O", 0.1559, 0.2277, 0.651], ["O", 0.8484, 0.074, 0.2296], ["Nd", 0.1539, 0.5294, 0.1264], ["O", 0.3119, 0.8793, 0.5079], ["O", 0.1802, 0.7835, 0.8635], ["O", 0.9966, 0.2418, 0.3257], ["Nd", 0.5653, 0.887, 0.7251], ["Nd", 0.8868, 0.5126, 0.6263], ["Hf", 0.986, 0.6853, 0.3335], ["O", 0.6305, 0.2444, 0.6553], ["O", 0.2416, 0.9009, 0.0528], ["O", 0.2883, 0.5265, 0.2997], ["O", 0.0646, 0.3419, 0.0301], ["Nd", 0.6274, 0.8176, 0.1791]]}, "structure_after_r2scan": {"lattice_angstrom": [[11.082, -0.309, 0.059], [-0.309, 11.26, -0.215], [0.059, -0.215, 11.626]], "sites_fractional": [["O", 0.4573, 0.0826, 0.1814], ["Hf", 0.1556, 0.4223, 0.3915], ["Hf", 0.8537, 0.9459, 0.3634], ["Hf", 0.9287, 0.7046, 0.0156], ["O", 0.7203, 0.367, 0.2054], ["O", 0.2351, 0.5112, 0.5292], ["O", 0.4004, 0.9001, 0.8378], ["Hf", 0.7292, 0.121, 0.5735], ["Hf", 0.0988, 0.6471, 0.7946], ["Nd", 0.4577, 0.0391, 0.9874], ["O", 0.5283, 0.7755, 0.5266], ["O", 0.2136, 0.1921, 0.1728], ["Hf", 0.7085, 0.5123, 0.1101], ["Nd", 0.3474, 0.6683, 0.4504], ["O", 0.7509, 0.6724, 0.6414], ["O", 0.0426, 0.0384, 0.3507], ["O", 0.5909, 0.4652, 0.9929], ["O", 0.4543, 0.8381, 0.0623], ["Nd", 0.452, 0.4639, 0.2215], ["O", 0.9157, 0.6856, 0.8377], ["Nd", 0.404, 0.4459, 0.8851], ["Hf", 0.942, 0.4199, 0.9108], ["O", 0.6211, 0.6079, 0.229], ["O", 0.2252, 0.3201, 0.8406], ["O", 0.7888, 0.4518, 0.8068], ["Nd", 0.9934, 0.1627, 0.7491], ["O", 0.8692, 0.5884, 0.4222], ["Nd", 0.3429, 0.1719, 0.7307], ["O", 0.1825, 0.7521, 0.3288], ["Hf", 0.344, 0.1527, 0.2947], ["O", 0.8766, 0.2508, 0.8991], ["O", 0.4457, 0.806, 0.2986], ["Nd", 0.6672, 0.6385, 0.4505], ["O", 0.3126, 0.3956, 0.0589], ["O", 0.7942, 0.1038, 0.7337], ["O", 0.7401, 0.844, 0.8126], ["O", 0.0366, 0.5106, 0.3001], ["Hf", 0.0739, 0.1847, 0.4852], ["O", 0.6084, 0.0513, 0.8574], ["O", 0.0628, 0.5832, 0.9539], ["O", 0.0294, 0.3881, 0.5154], ["O", 0.9915, 0.8344, 0.4443], ["Nd", 0.9012, 0.8332, 0.6638], ["O", 0.7105, 0.4447, 0.5114], ["O", 0.258, 0.5654, 0.7821], ["O", 0.7066, 0.211, 0.4232], ["Hf", 0.1648, 0.9163, 0.4336], ["O", 0.4316, 0.1033, 0.4369], ["O", 0.6661, 0.0021, 0.0805], ["Hf", 0.4908, 0.9343, 0.4439], ["O", 0.0337, 0.6782, 0.6394], ["O", 0.4756, 0.2899, 0.298], ["Nd", 0.6688, 0.255, 0.8302], ["O", 0.0469, 0.1082, 0.0303], ["O", 0.7457, 0.6942, 0.0373], ["O", 0.8734, 0.5091, 0.0466], ["O", 0.8261, 0.7865, 0.2892], ["O", 0.3831, 0.3664, 0.6716], ["O", 0.4599, 0.2434, 0.8836], ["Hf", 0.1986, 0.2495, 0.002], ["O", 0.6544, 0.956, 0.3394], ["O", 0.5747, 0.0089, 0.5843], ["O", 0.9997, 0.9735, 0.8029], ["O", 0.2364, 0.0958, 0.8941], ["O", 0.2881, 0.6762, 0.0809], ["Nd", 0.6973, 0.6372, 0.8388], ["Nd", 0.6505, 0.1474, 0.2369], ["Nd", 0.5284, 0.3346, 0.4978], ["Nd", 0.846, 0.3779, 0.3669], ["O", 0.2622, 0.9776, 0.2974], ["Hf", 0.3038, 0.8276, 0.1904], ["Nd", 0.7997, 0.0023, 0.9284], ["O", 0.0177, 0.6936, 0.162], ["Hf", 0.2063, 0.4172, 0.6735], ["O", 0.1218, 0.0336, 0.5596], ["Hf", 0.3545, 0.759, 0.9295], ["O", 0.9587, 0.8793, 0.0133], ["Hf", 0.1152, 0.9558, 0.9428], ["O", 0.9116, 0.1865, 0.5561], ["O", 0.036, 0.4506, 0.7571], ["Hf", 0.0286, 0.1337, 0.2057], ["O", 0.4909, 0.5243, 0.4222], ["O", 0.2331, 0.2623, 0.408], ["O", 0.8054, 0.9556, 0.5269], ["O", 0.4855, 0.6641, 0.8579], ["O", 0.1592, 0.2416, 0.6391], ["O", 0.8557, 0.075, 0.2352], ["Nd", 0.1449, 0.528, 0.1249], ["O", 0.3185, 0.8738, 0.5071], ["O", 0.1768, 0.7943, 0.8669], ["O", 0.0201, 0.2713, 0.3154], ["Nd", 0.5645, 0.8773, 0.7238], ["Nd", 0.8838, 0.5138, 0.6242], ["Hf", 0.9848, 0.69, 0.3301], ["O", 0.6131, 0.2394, 0.6495], ["O", 0.2412, 0.9182, 0.0592], ["O", 0.2773, 0.5184, 0.2936], ["O", 0.0624, 0.3525, 0.0279], ["Nd", 0.6277, 0.821, 0.1742]]}, "run_times": ["r²SCAN and HSE06 on the channel's crystal in our DFT code (8 atoms): 8 s on 16 vCPUs (Intel Xeon).", "melt, quench and vibrations of the glass with PET-MAD, 6 runs (99 atoms): 936 to 2,551 s each on 4 vCPUs (AMD EPYC, Intel Xeon).", "r²SCAN relaxation of the glass in our DFT code, 6 runs (99 atoms): 188 to 785 s each on 16 vCPUs (AMD EPYC, Intel Xeon).", "levels of the glass in our DFT code, once with HSE06 and twice with dielectric-dependent PBE0, 6 runs (99 atoms): 411 to 823 s each on 16 vCPUs (AMD EPYC, Intel Xeon).", "melt and quench of the insulator on the channel with PET-MAD, 10 runs (268 atoms): 1,290 to 2,405 s each on 16 vCPUs (AMD EPYC).", "r²SCAN relaxation of the stack in our DFT code, 10 runs (364 atoms): 266 to 1,023 s each on 16 vCPUs (AMD EPYC, Intel Xeon)."]}